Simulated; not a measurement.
{"material": "amorphous Y₀.₇P₀.₃O₁.₈ on GaN", "family": "amorphous insulators on GaN and silicon carbide", "design": {"channel": "GaN", "host": "Y", "guest": "P", "share": 0.3, "nitrogen": 0}, "what": "one cell of amorphous Y₀.₇P₀.₃O₁.₈", "formula": "Y25O65P11", "method": "Quenched from the melt with the learned potential PET-MAD, which also gave the vibrations, and relaxed with its cell in r²SCAN (our DFT code). The gap with vibrations is from one snapshot, so its difference from the gap at rest is noisy. A gap is at Γ. It passes over one filled level for every 20 anions, and up to as many empty ones that are spread over fewer than ten atoms. The optical permittivity is from r²SCAN in VASP.", "check_against_measurements": {"summary": "Barriers for holes were compared with 18 photoemission values from three groups, mostly of simple oxides on GaN. A change of insulator within one group's values was 0.63 eV off, against 1.03 eV for predicting no change, but among the metal oxides alone it was hardly better than predicting no change. Barriers for electrons failed the same check (1.6 eV off, no better than no change), and oxynitrides, the interface's own dipole and the other properties are unchecked.", "properties": {"barrier for holes": {"bar": "missed, with an error in a change of 0.63 eV, where 0.5 was allowed and predicting no change gives 1.03", "least_change_taken_as_resolved": "0.65 eV"}}, "failed": {"barrier for electrons": "an error in a change of 1.63 eV, against a bar of 0.50 and 1.60 for predicting no change"}}, "known_limit": "Against 12 measured cases on GaN and SiC, ten of this method's conduction edges were within about 0.8 eV, as often high as low. MgO's was about 3 eV too low, and that of an oxide of Al and Ti 1.5 eV too high. So a change in the barrier for electrons between insulators was no better than predicting none.", "caveats": ["By our own rule, a cell is partly crystallised if its cations' strongest Bragg peak is over half a perfect crystal's. Glassy ones have 0.15 to 0.4 of it, and some lie between.", "The hybrid's gaps of these glasses can miss those of real films by about 2 eV either way. Silica's is 9.9 eV against a measured 8.9 (Afanas'ev and Stesmans, 2000), and MgO's barriers on GaN are 2.3 eV for holes and 0.1 for electrons, against a measured 1.2 and 2.8 (Supardan and colleagues, 2019)."], "quench_ps": 14.1, "partly_crystallised": false, "density_g_cm3": 4.225, "optical_permittivity_zz": 3.187, "gap_ev": {"r2scan": 4.812, "hse06": 5.85, "dielectric_dependent_pbe0": 7.185, "dielectric_dependent_pbe0_with_vibrations": 6.953}, "cations": {"P": {"anions_around": 4.0, "median_bond_angstrom": 1.539}, "Y": {"anions_around": 6.88, "median_bond_angstrom": 2.331}}, "largest_force_left_ev_angstrom": 0.056, "structure_from_learned_potential": {"lattice_angstrom": [[11.252, 0.0, 0.0], [0.0, 11.252, 0.0], [0.0, 0.0, 11.252]], "sites_fractional": [["O", 0.9607, 0.1441, 0.7781], ["P", 0.4774, 0.3034, 0.3413], ["Y", 0.7475, 0.8061, 0.7023], ["O", 0.1627, 0.0153, 0.329], ["P", 0.3719, 0.9937, 0.7993], ["O", 0.305, 0.5509, 0.7893], ["O", 0.6121, 0.4754, 0.5816], ["P", 0.6624, 0.5943, 0.8534], ["O", 0.9966, 0.9858, 0.5099], ["O", 0.4299, 0.1985, 0.4156], ["Y", 0.2813, 0.643, 0.9759], ["O", 0.176, 0.3296, 0.7317], ["O", 0.6402, 0.2395, 0.0753], ["O", 0.5055, 0.2947, 0.8841], ["Y", 0.2637, 0.3234, 0.5249], ["Y", 0.1927, 0.4232, 0.1724], ["O", 0.5637, 0.8261, 0.325], ["O", 0.444, 0.4191, 0.4019], ["Y", 0.5791, 0.0307, 0.4459], ["O", 0.4094, 0.3691, 0.6594], ["O", 0.7664, 0.6784, 0.8696], ["Y", 0.0545, 0.1602, 0.3893], ["O", 0.1628, 0.2248, 0.113], ["O", 0.1771, 0.1462, 0.5483], ["O", 0.6321, 0.164, 0.581], ["O", 0.2989, 0.0971, 0.8653], ["O", 0.6715, 0.7429, 0.1099], ["O", 0.502, 0.6491, 0.45], ["O", 0.3625, 0.9937, 0.138], ["O", 0.892, 0.6072, 0.2066], ["Y", 0.8094, 0.1277, 0.6529], ["Y", 0.9079, 0.6571, 0.394], ["Y", 0.1424, 0.1342, 0.7362], ["O", 0.0003, 0.4128, 0.2105], ["O", 0.8483, 0.4782, 0.4676], ["O", 0.9426, 0.8077, 0.7772], ["O", 0.7111, 0.68, 0.4038], ["Y", 0.2252, 0.9396, 0.5014], ["O", 0.6921, 0.0426, 0.289], ["Y", 0.8796, 0.3521, 0.8589], ["O", 0.3873, 0.9722, 0.3947], ["O", 0.7575, 0.9734, 0.779], ["O", 0.8923, 0.8649, 0.3461], ["O", 0.5818, 0.5471, 0.1897], ["Y", 0.759, 0.2002, 0.2101], ["P", 0.5934, 0.7482, 0.4316], ["O", 0.9761, 0.5146, 0.8153], ["Y", 0.6464, 0.4875, 0.3972], ["Y", 0.3303, 0.3606, 0.8438], ["P", 0.0365, 0.1761, 0.0908], ["O", 0.695, 0.4663, 0.8299], ["Y", 0.6273, 0.1184, 0.9255], ["Y", 0.3647, 0.8293, 0.244], ["O", 0.3421, 0.4477, 0.0265], ["Y", 0.9639, 0.6481, 0.974], ["O", 0.3199, 0.9928, 0.6728], ["O", 0.9637, 0.1582, 0.2074], ["Y", 0.7811, 0.8934, 0.1711], ["Y", 0.528, 0.3852, 0.0586], ["O", 0.0411, 0.4015, 0.5494], ["O", 0.9623, 0.2529, 0.0088], ["O", 0.1053, 0.9406, 0.8255], ["O", 0.7817, 0.4104, 0.2345], ["Y", 0.2259, 0.95, 0.0115], ["P", 0.9087, 0.3725, 0.5329], ["O", 0.581, 0.654, 0.7618], ["O", 0.8916, 0.2543, 0.4626], ["P", 0.5752, 0.6524, 0.1051], ["O", 0.2345, 0.7883, 0.1017], ["Y", 0.6, 0.319, 0.6945], ["P", 0.215, 0.6246, 0.424], ["O", 0.5862, 0.5822, 0.9764], ["P", 0.8854, 0.4728, 0.1715], ["Y", 0.4458, 0.5616, 0.6279], ["Y", 0.3095, 0.1195, 0.2683], ["O", 0.7791, 0.9803, 0.5127], ["O", 0.3447, 0.8777, 0.8671], ["O", 0.6133, 0.2951, 0.3333], ["O", 0.134, 0.8026, 0.6461], ["P", 0.08, 0.8176, 0.768], ["O", 0.1982, 0.2848, 0.3449], ["O", 0.9124, 0.8303, 0.0385], ["Y", 0.9077, 0.9793, 0.9113], ["O", 0.268, 0.7514, 0.4188], ["O", 0.0543, 0.0527, 0.0342], ["O", 0.4225, 0.295, 0.215], ["O", 0.7701, 0.0371, 0.0432], ["P", 0.8893, 0.9085, 0.477], ["O", 0.8823, 0.7905, 0.5486], ["O", 0.2376, 0.5624, 0.307], ["O", 0.4505, 0.7034, 0.1012], ["O", 0.2656, 0.5488, 0.531], ["O", 0.8445, 0.3464, 0.6511], ["O", 0.5031, 0.0223, 0.803], ["O", 0.7329, 0.223, 0.812], ["Y", 0.1222, 0.5303, 0.7033], ["O", 0.1255, 0.5594, 0.0439], ["O", 0.0835, 0.6355, 0.4568], ["O", 0.1258, 0.717, 0.8511], ["O", 0.6062, 0.825, 0.5445], ["O", 0.8631, 0.4755, 0.0353]]}, "structure_after_r2scan": {"lattice_angstrom": [[11.618, 0.056, 0.218], [0.056, 11.115, 0.142], [0.218, 0.142, 10.974]], "sites_fractional": [["O", 0.9545, 0.152, 0.782], ["P", 0.4841, 0.3039, 0.3449], ["Y", 0.7422, 0.8147, 0.6978], ["O", 0.1739, 0.0184, 0.3325], ["P", 0.3743, 0.9874, 0.8005], ["O", 0.3069, 0.5509, 0.7857], ["O", 0.61, 0.4704, 0.5764], ["P", 0.66, 0.5938, 0.8433], ["O", 0.9843, 0.9964, 0.5102], ["O", 0.4306, 0.2017, 0.4269], ["Y", 0.2793, 0.6477, 0.9725], ["O", 0.1807, 0.3315, 0.7316], ["O", 0.6463, 0.2459, 0.0692], ["O", 0.4985, 0.2886, 0.886], ["Y", 0.2735, 0.3192, 0.5263], ["Y", 0.1861, 0.4255, 0.1701], ["O", 0.5767, 0.8307, 0.3126], ["O", 0.4492, 0.4237, 0.3984], ["Y", 0.5805, 0.0321, 0.4531], ["O", 0.4102, 0.3645, 0.6585], ["O", 0.7621, 0.6749, 0.8589], ["Y", 0.0624, 0.1638, 0.3935], ["O", 0.1415, 0.2394, 0.0942], ["O", 0.1813, 0.1408, 0.5558], ["O", 0.6363, 0.1611, 0.5846], ["O", 0.2957, 0.0937, 0.8566], ["O", 0.6631, 0.7488, 0.0913], ["O", 0.5101, 0.652, 0.4401], ["O", 0.3624, 0.999, 0.1303], ["O", 0.8837, 0.6073, 0.2106], ["Y", 0.8111, 0.1314, 0.6517], ["Y", 0.9163, 0.6592, 0.3966], ["Y", 0.1328, 0.1393, 0.746], ["O", 0.9976, 0.4156, 0.2172], ["O", 0.8518, 0.4812, 0.4651], ["O", 0.9449, 0.8113, 0.7826], ["O", 0.7176, 0.6858, 0.4029], ["Y", 0.2373, 0.9404, 0.5057], ["O", 0.6967, 0.0426, 0.2974], ["Y", 0.8679, 0.3512, 0.8611], ["O", 0.3954, 0.9717, 0.3898], ["O", 0.7563, 0.9749, 0.7889], ["O", 0.8935, 0.8703, 0.3461], ["O", 0.5896, 0.5466, 0.1842], ["Y", 0.7645, 0.1958, 0.2005], ["P", 0.5997, 0.7516, 0.425], ["O", 0.9738, 0.5104, 0.8121], ["Y", 0.6542, 0.4878, 0.3892], ["Y", 0.3285, 0.3575, 0.8472], ["P", 0.024, 0.177, 0.0921], ["O", 0.689, 0.4619, 0.8302], ["Y", 0.6274, 0.1099, 0.93], ["Y", 0.3705, 0.8295, 0.2403], ["O", 0.3394, 0.4489, 0.0291], ["Y", 0.9616, 0.6481, 0.9687], ["O", 0.3451, 0.9802, 0.6664], ["O", 0.9674, 0.1491, 0.2196], ["Y", 0.7689, 0.8839, 0.1823], ["Y", 0.5262, 0.3854, 0.0533], ["O", 0.0368, 0.4004, 0.5514], ["O", 0.9297, 0.2446, 0.0248], ["O", 0.104, 0.9412, 0.8297], ["O", 0.7852, 0.403, 0.2392], ["Y", 0.2208, 0.9558, 0.019], ["P", 0.9096, 0.3741, 0.534], ["O", 0.5859, 0.6533, 0.7463], ["O", 0.8968, 0.2536, 0.4669], ["P", 0.5733, 0.6544, 0.0977], ["O", 0.2376, 0.7902, 0.1089], ["Y", 0.596, 0.3142, 0.6965], ["P", 0.2158, 0.6242, 0.422], ["O", 0.5774, 0.5871, 0.9663], ["P", 0.8851, 0.4721, 0.1761], ["Y", 0.4459, 0.5576, 0.6193], ["Y", 0.3223, 0.1202, 0.2725], ["O", 0.7757, 0.9702, 0.5261], ["O", 0.3375, 0.8724, 0.8738], ["O", 0.6151, 0.2912, 0.3373], ["O", 0.1296, 0.8173, 0.639], ["P", 0.0776, 0.8217, 0.7667], ["O", 0.2067, 0.2849, 0.3414], ["O", 0.906, 0.8256, 0.0459], ["Y", 0.9036, 0.9773, 0.9175], ["O", 0.2727, 0.7495, 0.4184], ["O", 0.0496, 0.0574, 0.0281], ["O", 0.4358, 0.289, 0.2166], ["O", 0.766, 0.0339, 0.052], ["P", 0.8888, 0.9106, 0.4797], ["O", 0.8889, 0.7881, 0.5528], ["O", 0.236, 0.5648, 0.3011], ["O", 0.4499, 0.7005, 0.1031], ["O", 0.2651, 0.5426, 0.5283], ["O", 0.8401, 0.3502, 0.6537], ["O", 0.5001, 0.0142, 0.8181], ["O", 0.728, 0.221, 0.8123], ["Y", 0.1237, 0.5273, 0.7041], ["O", 0.1231, 0.5641, 0.0395], ["O", 0.0881, 0.6381, 0.46], ["O", 0.1244, 0.7131, 0.8425], ["O", 0.6011, 0.8281, 0.5403], ["O", 0.8673, 0.4769, 0.0371]]}, "run_times": ["r²SCAN and HSE06 on the channel's crystal in our DFT code (4 atoms): 11 s on 16 vCPUs (Intel Xeon).", "melt, quench and vibrations of the glass with PET-MAD, 6 runs (101 atoms): 1,452 to 2,289 s each on 4 vCPUs (AMD EPYC).", "r²SCAN relaxation of the glass in our DFT code, 6 runs (101 atoms): 129 to 437 s each on 16 vCPUs (AMD EPYC).", "levels of the glass in our DFT code, once with HSE06 and twice with dielectric-dependent PBE0, 6 runs (101 atoms): 184 to 382 s each on 16 vCPUs (AMD EPYC).", "melt and quench of the insulator on the channel with PET-MAD, 10 runs (289 atoms): 930 to 1,934 s each on 16 vCPUs (AMD EPYC, Intel Xeon).", "r²SCAN relaxation of the stack in our DFT code, 10 runs (379 atoms): 433 to 1,016 s each on 16 vCPUs (AMD EPYC, Intel Xeon)."]}